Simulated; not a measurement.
{"material": "amorphous Zn₀.₉Hf₀.₁O₁.₁ on 4H-SiC", "family": "amorphous insulators on GaN and silicon carbide", "design": {"channel": "4H-SiC", "host": "Zn", "guest": "Hf", "share": 0.1, "nitrogen": 0}, "what": "one periodic stack of amorphous Zn₀.₉Hf₀.₁O₁.₁ and 4H-SiC(0001), with two interfaces", "formula": "Hf6Zn54C120H24O78Si120", "method": "Quenched from the melt with the learned potential PET-MAD, and partly relaxed in r²SCAN with the channel's inner planes held. The barriers use this stack's line-up, HSE06 edges for the channel, and dielectric-dependent PBE0 edges for the vibrating glass. The channel is two mirrored halves, whose backs are capped with hydrogen and face each other across a gap.", "check_against_measurements": {"summary": "Barriers for holes were compared with 18 photoemission values from three groups, mostly of simple oxides on GaN. A change of insulator within one group's values was 0.63 eV off, against 1.03 eV for predicting no change, but among the metal oxides alone it was hardly better than predicting no change. Barriers for electrons failed the same check (1.6 eV off, no better than no change), and oxynitrides, the interface's own dipole and the other properties are unchecked.", "properties": {"barrier for holes": {"bar": "missed, with an error in a change of 0.63 eV, where 0.5 was allowed and predicting no change gives 1.03", "least_change_taken_as_resolved": "0.65 eV"}}, "failed": {"barrier for electrons": "an error in a change of 1.63 eV, against a bar of 0.50 and 1.60 for predicting no change"}}, "known_limit": "Against 12 measured cases on GaN and SiC, ten of this method's conduction edges were within about 0.8 eV, as often high as low. MgO's was about 3 eV too low, and that of an oxide of Al and Ti 1.5 eV too high. So a change in the barrier for electrons between insulators was no better than predicting none.", "caveats": ["By our own rule, a cell is partly crystallised if its cations' strongest Bragg peak is over half a perfect crystal's. Glassy ones have 0.15 to 0.4 of it, and some lie between.", "The hybrid's gaps of these glasses can miss those of real films by about 2 eV either way. Silica's is 9.9 eV against a measured 8.9 (Afanas'ev and Stesmans, 2000), and MgO's barriers on GaN are 2.3 eV for holes and 0.1 for electrons, against a measured 1.2 and 2.8 (Supardan and colleagues, 2019)."], "quench_ps": 14.7, "partly_crystallised": false, "strongest_bragg_peak_of_the_cations": 0.258, "barriers_ev": {"electrons": -1.584, "holes": 1.826}, "r2scan_gap_at_one_k_point_ev": 0.628, "largest_force_left_ev_angstrom": 0.073, "structure_from_learned_potential": {"lattice_angstrom": [[9.228, 5.328, 0.0], [-9.228, 5.328, 0.0], [0.0, 0.0, 48.257]], "sites_fractional": [["Si", 0.0027, 0.5038, 0.5694], ["Si", 0.168, 0.8367, 0.5679], ["Si", 0.0023, 0.0035, 0.5671], ["Si", 0.1692, 0.3374, 0.5673], ["Si", 0.3354, 0.6696, 0.5681], ["Si", 0.3366, 0.1701, 0.5678], ["Si", 0.5026, 0.5043, 0.5673], ["Si", 0.6676, 0.8356, 0.5678], ["Si", 0.5016, 0.0034, 0.5678], ["Si", 0.6671, 0.3343, 0.5689], ["Si", 0.8376, 0.6722, 0.5681], ["Si", 0.8353, 0.1708, 0.5675], ["C", 0.1681, 0.6696, 0.5554], ["C", 0.3346, 0.0023, 0.5549], ["C", 0.1691, 0.1699, 0.5548], ["C", 0.3356, 0.5036, 0.5546], ["C", 0.5014, 0.8361, 0.5549], ["C", 0.5024, 0.3367, 0.5549], ["C", 0.6698, 0.6702, 0.5548], ["C", 0.8347, 0.0028, 0.555], ["C", 0.6681, 0.1693, 0.5548], ["C", 0.835, 0.5025, 0.5561], ["C", 0.0028, 0.8371, 0.5544], ["C", 0.0018, 0.3374, 0.555], ["Si", 0.1667, 0.6669, 0.5161], ["Si", 0.3334, 0.0002, 0.5158], ["Si", 0.1671, 0.1671, 0.5157], ["Si", 0.3336, 0.5007, 0.5157], ["Si", 0.5001, 0.8337, 0.5158], ["Si", 0.5005, 0.3338, 0.5159], ["Si", 0.6672, 0.6672, 0.5158], ["Si", 0.8334, 0.0004, 0.5157], ["Si", 0.6668, 0.1672, 0.5158], ["Si", 0.8335, 0.5002, 0.5164], ["Si", 0.0005, 0.8338, 0.5156], ["Si", 0.0001, 0.3343, 0.5159], ["C", 0.1667, 0.5, 0.5028], ["C", 0.3333, 0.8333, 0.5028], ["C", 0.1667, 1.0, 0.5028], ["C", 0.3333, 0.3333, 0.5028], ["C", 0.5, 0.6667, 0.5028], ["C", 0.5, 0.1667, 0.5028], ["C", 0.6667, 0.5, 0.5028], ["C", 0.8333, 0.8333, 0.5028], ["C", 0.6667, 1.0, 0.5028], ["C", 0.8333, 0.3333, 0.5028], ["C", 0.0, 0.6667, 0.5028], ["C", 0.0, 0.1667, 0.5028], ["Si", 0.1667, 0.5, 0.4635], ["Si", 0.3333, 0.8333, 0.4635], ["Si", 0.1667, 1.0, 0.4635], ["Si", 0.3333, 0.3333, 0.4635], ["Si", 0.5, 0.6667, 0.4635], ["Si", 0.5, 0.1667, 0.4635], ["Si", 0.6667, 0.5, 0.4635], ["Si", 0.8333, 0.8333, 0.4635], ["Si", 0.6667, 1.0, 0.4635], ["Si", 0.8333, 0.3333, 0.4635], ["Si", 0.0, 0.6667, 0.4635], ["Si", 0.0, 0.1667, 0.4635], ["C", 0.1667, 0.6667, 0.4505], ["C", 0.3333, 0.0, 0.4505], ["C", 0.1667, 0.1667, 0.4505], ["C", 0.3333, 0.5, 0.4505], ["C", 0.5, 0.8333, 0.4505], ["C", 0.5, 0.3333, 0.4505], ["C", 0.6667, 0.6667, 0.4505], ["C", 0.8333, 0.0, 0.4505], ["C", 0.6667, 0.1667, 0.4505], ["C", 0.8333, 0.5, 0.4505], ["C", 0.0, 0.8333, 0.4505], ["C", 0.0, 0.3333, 0.4505], ["Si", 0.1667, 0.6667, 0.4113], ["Si", 0.3333, 0.0, 0.4113], ["Si", 0.1667, 0.1667, 0.4113], ["Si", 0.3333, 0.5, 0.4113], ["Si", 0.5, 0.8333, 0.4113], ["Si", 0.5, 0.3333, 0.4113], ["Si", 0.6667, 0.6667, 0.4113], ["Si", 0.8333, 0.0, 0.4113], ["Si", 0.6667, 0.1667, 0.4113], ["Si", 0.8333, 0.5, 0.4113], ["Si", 0.0, 0.8333, 0.4113], ["Si", 0.0, 0.3333, 0.4113], ["C", 1.0, 0.5, 0.3984], ["C", 0.1667, 0.8333, 0.3984], ["C", 0.0, 0.0, 0.3984], ["C", 0.1667, 0.3333, 0.3984], ["C", 0.3333, 0.6667, 0.3984], ["C", 0.3333, 0.1667, 0.3984], ["C", 0.5, 0.5, 0.3984], ["C", 0.6667, 0.8333, 0.3984], ["C", 0.5, 1.0, 0.3984], ["C", 0.6667, 0.3333, 0.3984], ["C", 0.8333, 0.6667, 0.3984], ["C", 0.8333, 0.1667, 0.3984], ["Si", 1.0, 0.5, 0.3592], ["Si", 0.1667, 0.8333, 0.3592], ["Si", 0.0, 0.0, 0.3592], ["Si", 0.1667, 0.3333, 0.3592], ["Si", 0.3333, 0.6667, 0.3592], ["Si", 0.3333, 0.1667, 0.3592], ["Si", 0.5, 0.5, 0.3592], ["Si", 0.6667, 0.8333, 0.3592], ["Si", 0.5, 1.0, 0.3592], ["Si", 0.6667, 0.3333, 0.3592], ["Si", 0.8333, 0.6667, 0.3592], ["Si", 0.8333, 0.1667, 0.3592], ["C", 0.1667, 0.6667, 0.3461], ["C", 0.3333, 0.0, 0.3461], ["C", 0.1667, 0.1667, 0.3461], ["C", 0.3333, 0.5, 0.3461], ["C", 0.5, 0.8333, 0.3461], ["C", 0.5, 0.3333, 0.3461], ["C", 0.6667, 0.6667, 0.3461], ["C", 0.8333, 0.0, 0.3461], ["C", 0.6667, 0.1667, 0.3461], ["C", 0.8333, 0.5, 0.3461], ["C", 0.0, 0.8333, 0.3461], ["C", 0.0, 0.3333, 0.3461], ["H", 0.1667, 0.6667, 0.3239], ["H", 0.3333, 0.0, 0.3239], ["H", 0.1667, 0.1667, 0.3239], ["H", 0.3333, 0.5, 0.3239], ["H", 0.5, 0.8333, 0.3239], ["H", 0.5, 0.3333, 0.3239], ["H", 0.6667, 0.6667, 0.3239], ["H", 0.8333, 0.0, 0.3239], ["H", 0.6667, 0.1667, 0.3239], ["H", 0.8333, 0.5, 0.3239], ["H", 0.0, 0.8333, 0.3239], ["H", 0.0, 0.3333, 0.3239], ["Si", 0.0003, 0.5, 0.9992], ["Si", 0.1665, 0.8322, 0.0011], ["Si", 0.9967, 0.9956, 0.0005], ["Si", 0.1685, 0.3357, 0.0004], ["Si", 0.3325, 0.6668, 0.9997], ["Si", 0.3335, 0.1658, 0.9997], ["Si", 0.5001, 0.4987, 0.9999], ["Si", 0.664, 0.8312, 0.9989], ["Si", 0.4996, 0.999, 0.9996], ["Si", 0.6697, 0.332, 0.0007], ["Si", 0.8324, 0.6615, 0.999], ["Si", 0.832, 0.1655, 0.9981], ["C", 0.1664, 0.6652, 0.013], ["C", 0.3335, 0.0002, 0.0131], ["C", 0.1654, 0.165, 0.0125], ["C", 0.3346, 0.5013, 0.013], ["C", 0.4992, 0.832, 0.0128], ["C", 0.5005, 0.3318, 0.0128], ["C", 0.6673, 0.666, 0.0123], ["C", 0.8312, 0.9983, 0.0123], ["C", 0.667, 0.1646, 0.0127], ["C", 0.8347, 0.4991, 0.0133], ["C", 0.9976, 0.8301, 0.0131], ["C", 0.9992, 0.3326, 0.0124], ["Si", 0.1666, 0.6661, 0.0521], ["Si", 0.3337, 0.0003, 0.0521], ["Si", 0.1664, 0.1663, 0.052], ["Si", 0.3337, 0.5006, 0.0521], ["Si", 0.5, 0.833, 0.0519], ["Si", 0.5, 0.333, 0.052], ["Si", 0.667, 0.6668, 0.0517], ["Si", 0.8327, 0.9998, 0.0517], ["Si", 0.667, 0.1662, 0.0519], ["Si", 0.8338, 0.5001, 0.0521], ["Si", 0.9991, 0.8326, 0.0521], ["Si", 0.9994, 0.3331, 0.0517], ["C", 0.1667, 0.5, 0.0651], ["C", 0.3333, 0.8333, 0.0651], ["C", 0.1667, 1.0, 0.0651], ["C", 0.3333, 0.3333, 0.0651], ["C", 0.5, 0.6667, 0.0651], ["C", 0.5, 0.1667, 0.0651], ["C", 0.6667, 0.5, 0.0651], ["C", 0.8333, 0.8333, 0.0651], ["C", 0.6667, 1.0, 0.0651], ["C", 0.8333, 0.3333, 0.0651], ["C", 0.0, 0.6667, 0.0651], ["C", 0.0, 0.1667, 0.0651], ["Si", 0.1667, 0.5, 0.1044], ["Si", 0.3333, 0.8333, 0.1044], ["Si", 0.1667, 1.0, 0.1044], ["Si", 0.3333, 0.3333, 0.1044], ["Si", 0.5, 0.6667, 0.1044], ["Si", 0.5, 0.1667, 0.1044], ["Si", 0.6667, 0.5, 0.1044], ["Si", 0.8333, 0.8333, 0.1044], ["Si", 0.6667, 1.0, 0.1044], ["Si", 0.8333, 0.3333, 0.1044], ["Si", 0.0, 0.6667, 0.1044], ["Si", 0.0, 0.1667, 0.1044], ["C", 0.1667, 0.6667, 0.1174], ["C", 0.3333, 0.0, 0.1174], ["C", 0.1667, 0.1667, 0.1174], ["C", 0.3333, 0.5, 0.1174], ["C", 0.5, 0.8333, 0.1174], ["C", 0.5, 0.3333, 0.1174], ["C", 0.6667, 0.6667, 0.1174], ["C", 0.8333, 0.0, 0.1174], ["C", 0.6667, 0.1667, 0.1174], ["C", 0.8333, 0.5, 0.1174], ["C", 0.0, 0.8333, 0.1174], ["C", 0.0, 0.3333, 0.1174], ["Si", 0.1667, 0.6667, 0.1565], ["Si", 0.3333, 0.0, 0.1565], ["Si", 0.1667, 0.1667, 0.1565], ["Si", 0.3333, 0.5, 0.1565], ["Si", 0.5, 0.8333, 0.1565], ["Si", 0.5, 0.3333, 0.1565], ["Si", 0.6667, 0.6667, 0.1565], ["Si", 0.8333, 0.0, 0.1565], ["Si", 0.6667, 0.1667, 0.1565], ["Si", 0.8333, 0.5, 0.1565], ["Si", 0.0, 0.8333, 0.1565], ["Si", 0.0, 0.3333, 0.1565], ["C", 1.0, 0.5, 0.1695], ["C", 0.1667, 0.8333, 0.1695], ["C", 0.0, 0.0, 0.1695], ["C", 0.1667, 0.3333, 0.1695], ["C", 0.3333, 0.6667, 0.1695], ["C", 0.3333, 0.1667, 0.1695], ["C", 0.5, 0.5, 0.1695], ["C", 0.6667, 0.8333, 0.1695], ["C", 0.5, 1.0, 0.1695], ["C", 0.6667, 0.3333, 0.1695], ["C", 0.8333, 0.6667, 0.1695], ["C", 0.8333, 0.1667, 0.1695], ["Si", 1.0, 0.5, 0.2087], ["Si", 0.1667, 0.8333, 0.2087], ["Si", 0.0, 0.0, 0.2087], ["Si", 0.1667, 0.3333, 0.2087], ["Si", 0.3333, 0.6667, 0.2087], ["Si", 0.3333, 0.1667, 0.2087], ["Si", 0.5, 0.5, 0.2087], ["Si", 0.6667, 0.8333, 0.2087], ["Si", 0.5, 1.0, 0.2087], ["Si", 0.6667, 0.3333, 0.2087], ["Si", 0.8333, 0.6667, 0.2087], ["Si", 0.8333, 0.1667, 0.2087], ["C", 0.1667, 0.6667, 0.2218], ["C", 0.3333, 0.0, 0.2218], ["C", 0.1667, 0.1667, 0.2218], ["C", 0.3333, 0.5, 0.2218], ["C", 0.5, 0.8333, 0.2218], ["C", 0.5, 0.3333, 0.2218], ["C", 0.6667, 0.6667, 0.2218], ["C", 0.8333, 0.0, 0.2218], ["C", 0.6667, 0.1667, 0.2218], ["C", 0.8333, 0.5, 0.2218], ["C", 0.0, 0.8333, 0.2218], ["C", 0.0, 0.3333, 0.2218], ["H", 0.1667, 0.6667, 0.2439], ["H", 0.3333, 0.0, 0.2439], ["H", 0.1667, 0.1667, 0.2439], ["H", 0.3333, 0.5, 0.2439], ["H", 0.5, 0.8333, 0.2439], ["H", 0.5, 0.3333, 0.2439], ["H", 0.6667, 0.6667, 0.2439], ["H", 0.8333, 0.0, 0.2439], ["H", 0.6667, 0.1667, 0.2439], ["H", 0.8333, 0.5, 0.2439], ["H", 0.0, 0.8333, 0.2439], ["H", 0.0, 0.3333, 0.2439], ["O", 0.8714, 0.7951, 0.8479], ["O", 0.1847, 0.5106, 0.6518], ["O", 0.8492, 0.0708, 0.755], ["O", 0.1778, 0.772, 0.7589], ["Zn", 0.0775, 0.7901, 0.6959], ["O", 0.6704, 0.0094, 0.6482], ["Zn", 0.5563, 0.5363, 0.6781], ["Zn", 0.3401, 0.0045, 0.6261], ["O", 0.9502, 0.6003, 0.7128], ["Zn", 0.76, 0.5734, 0.7207], ["Zn", 0.6407, 0.2821, 0.6837], ["Zn", 0.9938, 0.4641, 0.8799], ["Zn", 0.1593, 0.6922, 0.9422], ["O", 0.6578, 0.3229, 0.6027], ["O", 0.5778, 0.1282, 0.7136], ["O", 0.1718, 0.3406, 0.6012], ["O", 0.6902, 0.4353, 0.7558], ["O", 0.1463, 0.8739, 0.8619], ["O", 0.3297, 0.6683, 0.9652], ["O", 0.1626, 0.8386, 0.6023], ["O", 0.8301, 0.6517, 0.9649], ["O", 0.6789, 0.3379, 0.9668], ["O", 0.1666, 0.8348, 0.9675], ["O", 0.8073, 0.7785, 0.9067], ["Hf", 0.1646, 0.1576, 0.8951], ["O", 0.6671, 0.5689, 0.8127], ["O", 0.8706, 0.3512, 0.9106], ["Zn", 0.5049, 0.3276, 0.9484], ["Zn", 0.1845, 0.1089, 0.7271], ["Zn", 0.3201, 0.6781, 0.6772], ["Zn", 0.9969, 0.2604, 0.7562], ["Zn", 0.667, 0.8188, 0.8929], ["O", 0.6705, 0.5127, 0.6485], ["Zn", 0.6819, 0.8425, 0.6742], ["Zn", 0.6761, 0.6705, 0.6246], ["O", 0.6487, 0.9697, 0.9114], ["O", 0.5065, 0.5118, 0.6014], ["O", 0.905, 0.5654, 0.8644], ["Zn", 0.1714, 0.6703, 0.6281], ["O", 0.6404, 0.4252, 0.9179], ["O", 0.0029, 0.1983, 0.6494], ["Zn", 0.5327, 0.2649, 0.7371], ["Zn", 0.5, 0.7936, 0.7857], ["Zn", 0.8713, 0.4717, 0.7672], ["Zn", 0.8338, 0.1539, 0.6735], ["O", 0.3435, 0.3467, 0.6467], ["Zn", 0.66, 0.5936, 0.7727], ["O", 0.6782, 0.856, 0.8025], ["O", 0.1745, 0.0197, 0.6475], ["O", 0.5004, 0.0061, 0.6019], ["O", 0.9959, 0.6456, 0.9162], ["Hf", 0.492, 0.8484, 0.9382], ["Zn", 0.1718, 0.9928, 0.9484], ["Zn", 0.1766, 0.1828, 0.6233], ["O", 0.2814, 0.8428, 0.7033], ["O", 0.2953, 0.3696, 0.9092], ["Zn", 0.2899, 0.9479, 0.8919], ["O", 0.4293, 0.4175, 0.8616], ["Zn", 0.3272, 0.421, 0.7262], ["Zn", 0.3495, 0.928, 0.7411], ["O", 0.342, 0.1164, 0.7511], ["O", 0.2946, 0.5834, 0.7137], ["O", 0.4565, 0.658, 0.9173], ["O", 0.665, 0.7028, 0.7074], ["Zn", 0.5147, 0.3511, 0.625], ["Zn", 0.507, 0.344, 0.8897], ["Zn", 0.3403, 0.4919, 0.9448], ["Zn", 0.5044, 0.7073, 0.7293], ["Hf", 0.9634, 0.76, 0.8853], ["O", 0.3208, 0.8266, 0.9165], ["O", 0.6567, 0.8273, 0.9647], ["O", 0.2957, 0.3234, 0.8084], ["Hf", 0.3717, 0.5472, 0.8821], ["O", 0.8326, 0.8477, 0.6477], ["O", 0.666, 0.835, 0.6019], ["O", 0.8003, 0.3128, 0.6591], ["O", 0.4726, 0.5458, 0.7552], ["O", 0.1756, 0.3432, 0.9665], ["Hf", 0.0024, 0.8457, 0.6309], ["O", 0.8376, 0.1755, 0.6016], ["O", 0.5774, 0.4002, 0.7035], ["O", 0.8504, 0.6925, 0.6018], ["O", 0.0118, 0.5076, 0.6035], ["O", 0.4935, 0.4883, 0.9662], ["O", 0.9649, 0.6214, 0.7964], ["Zn", 0.5077, 0.8437, 0.6258], ["Zn", 0.3034, 0.4647, 0.7805], ["Zn", 0.8549, 0.9391, 0.7827], ["O", 0.3475, 0.8341, 0.6487], ["O", 0.9935, 0.9887, 0.9659], ["O", 0.1883, 0.2787, 0.7552], ["Zn", 0.6718, 0.1745, 0.626], ["O", 0.0219, 0.6983, 0.6538], ["O", 0.3203, 0.6334, 0.7976], ["Zn", 0.3482, 0.5173, 0.6264], ["O", 0.0045, 0.0063, 0.6015], ["Zn", 0.0659, 0.9585, 0.8356], ["O", 0.4993, 0.9908, 0.9661], ["O", 0.042, 0.9337, 0.7126], ["Zn", 0.0161, 0.1767, 0.9508], ["O", 0.8323, 0.7697, 0.7577], ["O", 0.5394, 0.7156, 0.8625], ["O", 0.3599, 0.1518, 0.8927], ["O", 0.4745, 0.1536, 0.6573], ["Zn", 0.3213, 0.1858, 0.6718], ["O", 0.1054, 0.1376, 0.8557], ["O", 0.0579, 0.9791, 0.7948], ["Zn", 0.0105, 0.3493, 0.6244], ["Zn", 0.8089, 0.1547, 0.9188], ["Zn", 0.1882, 0.3267, 0.8411], ["O", 0.2462, 0.2647, 0.6993], ["Zn", 0.8513, 0.8914, 0.7229], ["O", 0.3338, 0.1658, 0.9652], ["Zn", 0.682, 0.7536, 0.8342], ["O", 0.7784, 0.0036, 0.7007], ["O", 0.1706, 0.4696, 0.8646], ["O", 0.3385, 0.6712, 0.6022], ["Zn", 0.2289, 0.1545, 0.7818], ["Zn", 0.1533, 0.6418, 0.7911], ["O", 0.34, 0.1714, 0.6018], ["O", 0.0349, 0.4512, 0.7597], ["Zn", 0.8354, 0.0131, 0.6249], ["O", 0.8387, 0.1668, 0.9644], ["Hf", 0.8309, 0.475, 0.9367], ["Zn", 0.6811, 0.0407, 0.7324], ["Zn", 0.8509, 0.5129, 0.6543], ["Zn", 0.1299, 0.612, 0.73], ["Zn", 0.0204, 0.801, 0.7709], ["Zn", 0.4858, 0.4328, 0.8241], ["O", 0.9992, 0.5102, 0.9652], ["O", 0.5047, 0.6724, 0.657], ["O", 0.5059, 0.8718, 0.7486], ["O", 0.1051, 0.9563, 0.9112], ["Zn", 0.8122, 0.8054, 0.9459], ["Zn", 0.4384, 0.984, 0.681], ["Zn", 0.8593, 0.6132, 0.8292], ["Zn", 0.1742, 0.343, 0.6709], ["O", 0.9896, 0.1482, 0.9122]]}, "structure_after_r2scan": {"lattice_angstrom": [[9.228, 5.328, 0.0], [-9.228, 5.328, 0.0], [0.0, 0.0, 48.257]], "sites_fractional": [["Si", 0.0007, 0.5016, 0.5692], ["Si", 0.1661, 0.8343, 0.568], ["Si", 0.0002, 0.0009, 0.5672], ["Si", 0.1677, 0.3347, 0.5671], ["Si", 0.3338, 0.6676, 0.568], ["Si", 0.3352, 0.1682, 0.5677], ["Si", 0.501, 0.5023, 0.567], ["Si", 0.6658, 0.8332, 0.5676], ["Si", 0.4998, 0.0012, 0.5679], ["Si", 0.6661, 0.332, 0.5689], ["Si", 0.8361, 0.6699, 0.5679], ["Si", 0.8337, 0.1684, 0.5675], ["C", 0.1666, 0.6678, 0.5555], ["C", 0.3331, 0.0004, 0.5551], ["C", 0.1676, 0.1675, 0.5549], ["C", 0.3339, 0.5016, 0.5546], ["C", 0.4999, 0.8344, 0.555], ["C", 0.5013, 0.3348, 0.555], ["C", 0.6684, 0.6681, 0.5548], ["C", 0.8333, 0.0008, 0.5551], ["C", 0.6667, 0.1671, 0.5549], ["C", 0.8335, 0.5005, 0.5561], ["C", 0.0015, 0.8352, 0.5546], ["C", 0.0006, 0.3354, 0.5551], ["Si", 0.1664, 0.6666, 0.516], ["Si", 0.3331, 0.9998, 0.5158], ["Si", 0.1669, 0.1667, 0.5157], ["Si", 0.3333, 0.5003, 0.5156], ["Si", 0.4999, 0.8335, 0.5158], ["Si", 0.5004, 0.3335, 0.5158], ["Si", 0.6671, 0.6669, 0.5157], ["Si", 0.8331, 1.0, 0.5157], ["Si", 0.6665, 0.1667, 0.5158], ["Si", 0.8332, 0.4998, 0.5163], ["Si", 0.0003, 0.8336, 0.5156], ["Si", 1.0, 0.334, 0.5158], ["C", 0.1667, 0.5, 0.5028], ["C", 0.3333, 0.8333, 0.5028], ["C", 0.1667, 1.0, 0.5028], ["C", 0.3333, 0.3333, 0.5028], ["C", 0.5, 0.6667, 0.5028], ["C", 0.5, 0.1667, 0.5028], ["C", 0.6667, 0.5, 0.5028], ["C", 0.8333, 0.8333, 0.5028], ["C", 0.6667, 1.0, 0.5028], ["C", 0.8333, 0.3333, 0.5028], ["C", 0.0, 0.6667, 0.5028], ["C", 0.0, 0.1667, 0.5028], ["Si", 0.1667, 0.5, 0.4635], ["Si", 0.3333, 0.8333, 0.4635], ["Si", 0.1667, 1.0, 0.4635], ["Si", 0.3333, 0.3333, 0.4635], ["Si", 0.5, 0.6667, 0.4635], ["Si", 0.5, 0.1667, 0.4635], ["Si", 0.6667, 0.5, 0.4635], ["Si", 0.8333, 0.8333, 0.4635], ["Si", 0.6667, 1.0, 0.4635], ["Si", 0.8333, 0.3333, 0.4635], ["Si", 0.0, 0.6667, 0.4635], ["Si", 0.0, 0.1667, 0.4635], ["C", 0.1667, 0.6667, 0.4505], ["C", 0.3333, 0.0, 0.4505], ["C", 0.1667, 0.1667, 0.4505], ["C", 0.3333, 0.5, 0.4505], ["C", 0.5, 0.8333, 0.4505], ["C", 0.5, 0.3333, 0.4505], ["C", 0.6667, 0.6667, 0.4505], ["C", 0.8333, 0.0, 0.4505], ["C", 0.6667, 0.1667, 0.4505], ["C", 0.8333, 0.5, 0.4505], ["C", 0.0, 0.8333, 0.4505], ["C", 0.0, 0.3333, 0.4505], ["Si", 0.1667, 0.6667, 0.4113], ["Si", 0.3333, 0.0, 0.4113], ["Si", 0.1667, 0.1667, 0.4113], ["Si", 0.3333, 0.5, 0.4113], ["Si", 0.5, 0.8333, 0.4113], ["Si", 0.5, 0.3333, 0.4113], ["Si", 0.6667, 0.6667, 0.4113], ["Si", 0.8333, 0.0, 0.4113], ["Si", 0.6667, 0.1667, 0.4113], ["Si", 0.8333, 0.5, 0.4113], ["Si", 0.0, 0.8333, 0.4113], ["Si", 0.0, 0.3333, 0.4113], ["C", 1.0, 0.5, 0.3984], ["C", 0.1667, 0.8333, 0.3984], ["C", 0.0, 0.0, 0.3984], ["C", 0.1667, 0.3333, 0.3984], ["C", 0.3333, 0.6667, 0.3984], ["C", 0.3333, 0.1667, 0.3984], ["C", 0.5, 0.5, 0.3984], ["C", 0.6667, 0.8333, 0.3984], ["C", 0.5, 1.0, 0.3984], ["C", 0.6667, 0.3333, 0.3984], ["C", 0.8333, 0.6667, 0.3984], ["C", 0.8333, 0.1667, 0.3984], ["Si", 1.0, 0.5, 0.3592], ["Si", 0.1667, 0.8333, 0.3592], ["Si", 0.0, 0.0, 0.3592], ["Si", 0.1667, 0.3333, 0.3592], ["Si", 0.3333, 0.6667, 0.3592], ["Si", 0.3333, 0.1667, 0.3592], ["Si", 0.5, 0.5, 0.3592], ["Si", 0.6667, 0.8333, 0.3592], ["Si", 0.5, 1.0, 0.3592], ["Si", 0.6667, 0.3333, 0.3592], ["Si", 0.8333, 0.6667, 0.3592], ["Si", 0.8333, 0.1667, 0.3592], ["C", 0.1667, 0.6667, 0.3461], ["C", 0.3333, 0.0, 0.3461], ["C", 0.1667, 0.1667, 0.3461], ["C", 0.3333, 0.5, 0.3461], ["C", 0.5, 0.8333, 0.3461], ["C", 0.5, 0.3333, 0.3461], ["C", 0.6667, 0.6667, 0.3461], ["C", 0.8333, 0.0, 0.3461], ["C", 0.6667, 0.1667, 0.3461], ["C", 0.8333, 0.5, 0.3461], ["C", 0.0, 0.8333, 0.3461], ["C", 0.0, 0.3333, 0.3461], ["H", 0.1667, 0.6667, 0.3239], ["H", 0.3333, 0.0, 0.3239], ["H", 0.1667, 0.1667, 0.3239], ["H", 0.3333, 0.5, 0.3239], ["H", 0.5, 0.8333, 0.3239], ["H", 0.5, 0.3333, 0.3239], ["H", 0.6667, 0.6667, 0.3239], ["H", 0.8333, 0.0, 0.3239], ["H", 0.6667, 0.1667, 0.3239], ["H", 0.8333, 0.5, 0.3239], ["H", 0.0, 0.8333, 0.3239], ["H", 0.0, 0.3333, 0.3239], ["Si", 0.9992, 0.4994, 0.9993], ["Si", 0.1657, 0.8317, 0.001], ["Si", 0.996, 0.995, 0.0007], ["Si", 0.168, 0.3353, 0.0005], ["Si", 0.3315, 0.6662, 0.0], ["Si", 0.3323, 0.1648, 0.9999], ["Si", 0.4995, 0.4983, 0.0001], ["Si", 0.6631, 0.8308, 0.9991], ["Si", 0.4987, 0.9987, 0.9999], ["Si", 0.6687, 0.3314, 0.0009], ["Si", 0.8317, 0.6614, 0.9992], ["Si", 0.8314, 0.1649, 0.9984], ["C", 0.1654, 0.6647, 0.013], ["C", 0.3326, 0.9995, 0.0131], ["C", 0.1648, 0.1647, 0.0126], ["C", 0.3341, 0.5009, 0.0131], ["C", 0.4985, 0.8317, 0.0129], ["C", 0.4998, 0.3313, 0.0128], ["C", 0.6667, 0.6657, 0.0123], ["C", 0.8305, 0.9978, 0.0124], ["C", 0.6662, 0.1642, 0.0128], ["C", 0.8336, 0.4985, 0.0133], ["C", 0.9973, 0.8298, 0.0131], ["C", 0.9987, 0.3323, 0.0123], ["Si", 0.1663, 0.666, 0.0521], ["Si", 0.3335, 0.0002, 0.0521], ["Si", 0.1662, 0.1661, 0.052], ["Si", 0.3336, 0.5005, 0.0521], ["Si", 0.4998, 0.8329, 0.0519], ["Si", 0.4998, 0.3327, 0.052], ["Si", 0.6669, 0.6667, 0.0517], ["Si", 0.8325, 0.9996, 0.0517], ["Si", 0.6668, 0.166, 0.0519], ["Si", 0.8336, 0.5, 0.0521], ["Si", 0.999, 0.8323, 0.0521], ["Si", 0.9993, 0.3331, 0.0517], ["C", 0.1667, 0.5, 0.0651], ["C", 0.3333, 0.8333, 0.0651], ["C", 0.1667, 1.0, 0.0651], ["C", 0.3333, 0.3333, 0.0651], ["C", 0.5, 0.6667, 0.0651], ["C", 0.5, 0.1667, 0.0651], ["C", 0.6667, 0.5, 0.0651], ["C", 0.8333, 0.8333, 0.0651], ["C", 0.6667, 1.0, 0.0651], ["C", 0.8333, 0.3333, 0.0651], ["C", 0.0, 0.6667, 0.0651], ["C", 0.0, 0.1667, 0.0651], ["Si", 0.1667, 0.5, 0.1044], ["Si", 0.3333, 0.8333, 0.1044], ["Si", 0.1667, 1.0, 0.1044], ["Si", 0.3333, 0.3333, 0.1044], ["Si", 0.5, 0.6667, 0.1044], ["Si", 0.5, 0.1667, 0.1044], ["Si", 0.6667, 0.5, 0.1044], ["Si", 0.8333, 0.8333, 0.1044], ["Si", 0.6667, 1.0, 0.1044], ["Si", 0.8333, 0.3333, 0.1044], ["Si", 0.0, 0.6667, 0.1044], ["Si", 0.0, 0.1667, 0.1044], ["C", 0.1667, 0.6667, 0.1174], ["C", 0.3333, 0.0, 0.1174], ["C", 0.1667, 0.1667, 0.1174], ["C", 0.3333, 0.5, 0.1174], ["C", 0.5, 0.8333, 0.1174], ["C", 0.5, 0.3333, 0.1174], ["C", 0.6667, 0.6667, 0.1174], ["C", 0.8333, 0.0, 0.1174], ["C", 0.6667, 0.1667, 0.1174], ["C", 0.8333, 0.5, 0.1174], ["C", 0.0, 0.8333, 0.1174], ["C", 0.0, 0.3333, 0.1174], ["Si", 0.1667, 0.6667, 0.1565], ["Si", 0.3333, 0.0, 0.1565], ["Si", 0.1667, 0.1667, 0.1565], ["Si", 0.3333, 0.5, 0.1565], ["Si", 0.5, 0.8333, 0.1565], ["Si", 0.5, 0.3333, 0.1565], ["Si", 0.6667, 0.6667, 0.1565], ["Si", 0.8333, 0.0, 0.1565], ["Si", 0.6667, 0.1667, 0.1565], ["Si", 0.8333, 0.5, 0.1565], ["Si", 0.0, 0.8333, 0.1565], ["Si", 0.0, 0.3333, 0.1565], ["C", 1.0, 0.5, 0.1695], ["C", 0.1667, 0.8333, 0.1695], ["C", 0.0, 0.0, 0.1695], ["C", 0.1667, 0.3333, 0.1695], ["C", 0.3333, 0.6667, 0.1695], ["C", 0.3333, 0.1667, 0.1695], ["C", 0.5, 0.5, 0.1695], ["C", 0.6667, 0.8333, 0.1695], ["C", 0.5, 1.0, 0.1695], ["C", 0.6667, 0.3333, 0.1695], ["C", 0.8333, 0.6667, 0.1695], ["C", 0.8333, 0.1667, 0.1695], ["Si", 1.0, 0.5, 0.2087], ["Si", 0.1667, 0.8333, 0.2087], ["Si", 0.0, 0.0, 0.2087], ["Si", 0.1667, 0.3333, 0.2087], ["Si", 0.3333, 0.6667, 0.2087], ["Si", 0.3333, 0.1667, 0.2087], ["Si", 0.5, 0.5, 0.2087], ["Si", 0.6667, 0.8333, 0.2087], ["Si", 0.5, 1.0, 0.2087], ["Si", 0.6667, 0.3333, 0.2087], ["Si", 0.8333, 0.6667, 0.2087], ["Si", 0.8333, 0.1667, 0.2087], ["C", 0.1667, 0.6667, 0.2218], ["C", 0.3333, 0.0, 0.2218], ["C", 0.1667, 0.1667, 0.2218], ["C", 0.3333, 0.5, 0.2218], ["C", 0.5, 0.8333, 0.2218], ["C", 0.5, 0.3333, 0.2218], ["C", 0.6667, 0.6667, 0.2218], ["C", 0.8333, 0.0, 0.2218], ["C", 0.6667, 0.1667, 0.2218], ["C", 0.8333, 0.5, 0.2218], ["C", 0.0, 0.8333, 0.2218], ["C", 0.0, 0.3333, 0.2218], ["H", 0.1667, 0.6667, 0.2439], ["H", 0.3333, 0.0, 0.2439], ["H", 0.1667, 0.1667, 0.2439], ["H", 0.3333, 0.5, 0.2439], ["H", 0.5, 0.8333, 0.2439], ["H", 0.5, 0.3333, 0.2439], ["H", 0.6667, 0.6667, 0.2439], ["H", 0.8333, 0.0, 0.2439], ["H", 0.6667, 0.1667, 0.2439], ["H", 0.8333, 0.5, 0.2439], ["H", 0.0, 0.8333, 0.2439], ["H", 0.0, 0.3333, 0.2439], ["O", 0.865, 0.7909, 0.8472], ["O", 0.1757, 0.4989, 0.6508], ["O", 0.8361, 0.0897, 0.7574], ["O", 0.175, 0.7848, 0.7602], ["Zn", 0.0539, 0.7776, 0.6971], ["O", 0.6676, 0.9996, 0.6475], ["Zn", 0.5322, 0.515, 0.675], ["Zn", 0.3354, 0.0007, 0.6256], ["O", 0.928, 0.5971, 0.7172], ["Zn", 0.7296, 0.5593, 0.7174], ["Zn", 0.6225, 0.2615, 0.6842], ["Zn", 0.9867, 0.4648, 0.881], ["Zn", 0.1547, 0.6874, 0.9424], ["O", 0.6564, 0.3182, 0.6029], ["O", 0.5539, 0.1144, 0.7154], ["O", 0.1698, 0.3351, 0.6013], ["O", 0.6799, 0.437, 0.7535], ["O", 0.1396, 0.8722, 0.8616], ["O", 0.3289, 0.6674, 0.9654], ["O", 0.16, 0.8345, 0.6027], ["O", 0.8293, 0.6513, 0.9649], ["O", 0.6773, 0.3365, 0.9669], ["O", 0.1653, 0.8332, 0.9673], ["O", 0.8031, 0.7745, 0.9067], ["Hf", 0.1596, 0.1542, 0.8952], ["O", 0.6585, 0.5682, 0.8119], ["O", 0.8636, 0.3474, 0.9112], ["Zn", 0.5025, 0.3263, 0.9489], ["Zn", 0.1678, 0.1051, 0.7278], ["Zn", 0.3194, 0.6619, 0.6749], ["Zn", 0.9908, 0.2741, 0.7552], ["Zn", 0.6597, 0.8124, 0.8935], ["O", 0.6635, 0.5046, 0.6475], ["Zn", 0.6752, 0.8328, 0.6737], ["Zn", 0.6724, 0.6653, 0.6237], ["O", 0.6456, 0.9662, 0.9117], ["O", 0.5024, 0.5078, 0.6012], ["O", 0.8972, 0.5615, 0.8633], ["Zn", 0.1647, 0.664, 0.6276], ["O", 0.6362, 0.4256, 0.9179], ["O", 0.994, 0.1905, 0.6494], ["Zn", 0.5187, 0.2649, 0.7375], ["Zn", 0.4893, 0.7906, 0.7868], ["Zn", 0.8821, 0.5041, 0.7575], ["Zn", 0.8246, 0.1403, 0.6735], ["O", 0.3431, 0.3441, 0.6473], ["Zn", 0.6562, 0.5935, 0.7721], ["O", 0.6681, 0.8616, 0.8037], ["O", 0.1673, 0.0141, 0.6475], ["O", 0.4969, 0.002, 0.6022], ["O", 0.9929, 0.6408, 0.9151], ["Hf", 0.4887, 0.8482, 0.9389], ["Zn", 0.1696, 0.991, 0.9484], ["Zn", 0.172, 0.1749, 0.6228], ["O", 0.257, 0.8277, 0.7055], ["O", 0.2973, 0.3666, 0.9095], ["Zn", 0.2828, 0.9434, 0.8923], ["O", 0.4154, 0.4104, 0.8611], ["Zn", 0.3186, 0.4153, 0.7263], ["Zn", 0.3466, 0.9372, 0.742], ["O", 0.3296, 0.1192, 0.7515], ["O", 0.2994, 0.5827, 0.7119], ["O", 0.4538, 0.6565, 0.9174], ["O", 0.6516, 0.6917, 0.7063], ["Zn", 0.5105, 0.3468, 0.6234], ["Zn", 0.4956, 0.3425, 0.891], ["Zn", 0.3404, 0.4923, 0.9454], ["Zn", 0.5003, 0.7054, 0.7296], ["Hf", 0.9571, 0.7554, 0.885], ["O", 0.3166, 0.8235, 0.9167], ["O", 0.6544, 0.8268, 0.9647], ["O", 0.289, 0.3249, 0.8083], ["Hf", 0.3658, 0.5457, 0.8827], ["O", 0.8273, 0.8394, 0.648], ["O", 0.6632, 0.8305, 0.6018], ["O", 0.7861, 0.3004, 0.6604], ["O", 0.4641, 0.5421, 0.755], ["O", 0.1754, 0.3428, 0.9666], ["Hf", 0.9964, 0.8373, 0.6313], ["O", 0.8352, 0.1718, 0.6017], ["O", 0.553, 0.3825, 0.7013], ["O", 0.848, 0.6883, 0.6018], ["O", 0.0079, 0.5035, 0.6036], ["O", 0.4935, 0.4883, 0.9663], ["O", 0.951, 0.6201, 0.7937], ["Zn", 0.5023, 0.8383, 0.6253], ["Zn", 0.297, 0.4651, 0.7808], ["Zn", 0.8428, 0.9488, 0.7828], ["O", 0.3397, 0.8215, 0.6495], ["O", 0.9918, 0.9874, 0.966], ["O", 0.1759, 0.2771, 0.7547], ["Zn", 0.6696, 0.1676, 0.6256], ["O", 0.01, 0.6883, 0.655], ["O", 0.3069, 0.6315, 0.7974], ["Zn", 0.3403, 0.5082, 0.6248], ["O", 0.0009, 0.0014, 0.6017], ["Zn", 0.057, 0.9574, 0.836], ["O", 0.4978, 0.9908, 0.9663], ["O", 0.0293, 0.9314, 0.7119], ["Zn", 0.0156, 0.176, 0.9514], ["O", 0.8216, 0.7811, 0.7587], ["O", 0.5346, 0.7095, 0.8625], ["O", 0.3539, 0.1474, 0.8923], ["O", 0.4581, 0.1337, 0.6585], ["Zn", 0.3118, 0.1789, 0.6721], ["O", 0.0967, 0.1356, 0.856], ["O", 0.0461, 0.9828, 0.7951], ["Zn", 0.0066, 0.342, 0.6235], ["Zn", 0.8053, 0.1518, 0.9199], ["Zn", 0.1861, 0.3269, 0.8423], ["O", 0.2348, 0.2583, 0.6993], ["Zn", 0.8368, 0.8789, 0.7225], ["O", 0.332, 0.1641, 0.9653], ["Zn", 0.6774, 0.7531, 0.8341], ["O", 0.7618, 0.992, 0.7017], ["O", 0.1648, 0.4685, 0.8658], ["O", 0.3355, 0.668, 0.6022], ["Zn", 0.2172, 0.1572, 0.7825], ["Zn", 0.1397, 0.639, 0.7898], ["O", 0.3383, 0.1694, 0.6019], ["O", 0.045, 0.4699, 0.7563], ["Zn", 0.8314, 0.0054, 0.6241], ["O", 0.8371, 0.1652, 0.9646], ["Hf", 0.8258, 0.4737, 0.9372], ["Zn", 0.6701, 0.0382, 0.7336], ["Zn", 0.8398, 0.4996, 0.6527], ["Zn", 0.1568, 0.6371, 0.7297], ["Zn", 0.0118, 0.8084, 0.7719], ["Zn", 0.4806, 0.4321, 0.8245], ["O", 0.9964, 0.5092, 0.9651], ["O", 0.4983, 0.6638, 0.6555], ["O", 0.4952, 0.865, 0.7489], ["O", 0.0998, 0.9528, 0.9112], ["Zn", 0.8097, 0.8047, 0.9462], ["Zn", 0.4072, 0.9629, 0.6818], ["Zn", 0.8524, 0.6093, 0.8281], ["Zn", 0.1644, 0.3328, 0.6705], ["O", 0.9884, 0.1484, 0.9127]]}, "definitions": "The barrier for holes is the channel's valence edge less the insulator's, and that for electrons is the insulator's conduction edge less the channel's. By our own rule, the glass's valence edge passes over one filled level for every 20 anions, which in oxides usually puts it 0.2 to 0.7 eV under the highest, and with nitrogen can put it further. Its conduction edge passes over up to as many empty levels that are spread over fewer than ten atoms.", "run_times": ["r²SCAN and HSE06 on the channel's crystal (8 atoms): 8 s on 16 vCPUs (Intel Xeon).", "melt, quench and vibrations of the glass with PET-MAD, 6 runs (134 atoms): 1,139 to 3,505 s each on 4 vCPUs (AMD EPYC, Intel Xeon).", "r²SCAN relaxation of the glass in the DFT code, 6 runs (134 atoms): 157 to 312 s each on 16 vCPUs (AMD EPYC, Intel Xeon).", "levels of the glass in the DFT code, once with HSE06 and twice with dielectric-dependent PBE0, 6 runs (134 atoms): 590 to 1,061 s each on 16 vCPUs (AMD EPYC, Intel Xeon).", "melt and quench of the insulator on the channel with PET-MAD, 10 runs (306 atoms): 820 to 2,465 s each on 16 vCPUs (AMD EPYC, Intel Xeon).", "r²SCAN relaxation of the stack in the DFT code, 10 runs (402 atoms): 261 to 783 s each on 16 vCPUs (AMD EPYC, Intel Xeon)."]}